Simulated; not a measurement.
{"formula": "Cs2Cu2ThTe4", "space_group": "C2/m", "property": "refractive index and optical absorption", "method": {"name": "r²SCAN+rVV10 by independent particles, moved to HSE06's gap, without excitons, local fields, phonons or spin–orbit coupling", "program": "dft", "known_error": "In our tests on 54 crystals with direct gaps over 1.2 eV, it missed the refractive index measured below the gap by 3% on average, while Abbe numbers were about a quarter too high, and absorption near the edge was often only half the measured."}, "notes": ["If p, d or f levels of Te form a band edge, spin–orbit coupling mixes them, which can brighten a weak or forbidden transition, though not one that parity forbids, and can shrink the spread between polarisations.", "The onsets share the error of HSE06's gap. In our tests on 80 compounds of Cu or Ag, HSE06 missed the measured gap by 0.35 eV on average, and was usually too narrow.", "The remaining notes are on the crystal's structure and ground state.", "r²SCAN+rVV10 puts Cu's and Ag's filled d levels too high, so such a compound's gap is typically 0.6 to 1.1 eV too narrow, and can close."], "caution": "Some of these results are doubtful; see the notes after them.", "structure": {"cell": {"a": 16.203, "b": 4.451, "c": 8.845, "beta": 108.01}, "sites": [["Cs", "4i", 0.1412, 0, 0.5616], ["Cu", "4i", 0.3292, 0, 0.0162], ["Th", "2a", 0, 0, 0], ["Te", "4i", 0.2, 0, 0.1557], ["Te", "4i", 0.4802, 0, 0.237]], "relaxed_in": "r²SCAN+rVV10", "starting_structure": "a calculated one from the Alexandria database"}, "values": {"refractive_index_at_long_wavelengths": 2.69, "electronic_permittivity": 7.22, "refractive_index_at_589_nm": 3.11, "refractive_index_at_589_nm_by_polarisation": {"perpendicular to the ab plane": 2.75, "along b": 3.18, "along a": 3.36}, "birefringence_at_long_wavelengths": 0.291, "birefringence_at_589_nm": 0.611, "abbe_number": null, "onset_of_direct_absorption_at_1_per_μm_eV": 1.58, "onset_above_band_gap_eV": 0.54, "onset_of_direct_absorption_at_10_per_μm_eV": 2.58, "direct_absorption_at_589_nm_per_μm": 1.6, "efficiency_of_an_ideal_solar_cell_0.5_μm_thick_by_direct_absorption_percent": 18.0}, "ground_state": {"method": "r²SCAN+rVV10", "program": "dft", "energy_above_hull_meV_per_atom": 0, "magnetic_order": "none"}, "notes_on_the_results": {"notes": ["Every transition is moved up by 0.39 eV, which makes the least direct gap 1.04 eV, as in HSE06. That is also its band gap.", "The transition across r²SCAN+rVV10's least direct gap, at Γ, is weak: its Kane energy 2|p|²/m is 0.03 eV, as a mean over polarisations. The first transition at that point whose mean Kane energy is 1 eV or more lies 1.38 eV higher.", "Direct absorption that is under 1 per μm, but can still matter in a thick piece, begins at the least direct gap of 1.04 eV.", "Some polarisation reaches 1 per μm at 1.44 eV, and at 1.96 eV all of them do, a spread of 0.51 eV. The first polarisation lies nearly perpendicular to the bc plane and the last along b, 90° apart. In between, the strongest absorption falls back to 1.9 per μm, at 1.95 eV.", "Up to 8 eV, the mean ε₂, smoothed by 0.1 eV, has peaks of 7.8 at 3.4 eV and 8.5 at 5.5 eV.", "Light of 589 nm lies above the direct gap, so the index there is the real part of a complex one, which we haven't tested and which can change fast with the wavelength. The mean index rises by 0.8131 from 656 to 486 nm, for an Abbe number of 2.6, which doesn't count, since the crystal absorbs at or near those wavelengths.", "Sunlight (AM1.5G) offers 46.2 mA/cm² above the band gap of 1.04 eV, of which a film 500 nm thick on a mirror, with no reflection at its front, absorbs 26.7. With only the radiative loss of a perfect absorber with that gap, a film's efficiency would be 18.0%.", "Spin–orbit coupling, which is left out, narrows the least direct gap by 0.13 eV, and may move the onsets by as much."]}, "run_times": {"this_property": ["HSE06 single point with band energies (9 atoms, 60 k-points, bands at 3 k-points): 32 s on 16 vCPUs (AMD EPYC).", "HSE06 single point (9 atoms, 60 k-points): 41 s on 16 vCPUs (Intel Xeon).", "r²SCAN+rVV10 single point with independent-particle optics (9 atoms, 108 k-points, 131 bands, k·p interpolation between the k-points): 1.7 min on 4 vCPUs (Intel Xeon).", "r²SCAN+rVV10 single point with independent-particle optics (9 atoms, 108 k-points, 1 k-point for the optics, 28 empty bands): 60 s on 4 vCPUs (Intel Xeon).", "Together these used 30 vCPU-minutes."]}}